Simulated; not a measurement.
{"formula": "Mn11Pd21", "space_group": "P4/mmm", "property": "lattice thermal conductivity", "of": {"temperature_K": 300}, "method": {"name": "the phonons' Boltzmann equation with three-phonon, four-phonon and isotope scattering but none by electrons or spins, and wave-like tunnelling between branches, on forces from r²SCAN", "program": "The DFT code, phono3py 4.13 and FourPhonon 1.3, with our own scripts for the force constants", "known_error": "In our test on six metals, against the lattice's part in published calculations that have the electrons' scattering, three came within 15% and three were about 2 to 4 times too high, and four carbides and nitrides that we checked for their high values were 4 to 9 times too high."}, "notes": ["The conductivity is a mean over directions, for the perfect lattice as it is at 0 K, whether or not that survives to this temperature.", "The force constants were fitted to the forces in 46 randomly displaced supercells, without the long-range forces of Born charges, which need a gap.", "The forces are those of the ferrimagnetic state that was calculated, at 0 K. Heat that the spins carry is left out, and so is their scattering of phonons. That scattering would lower the lattice's part, above all where the spins are disordered.", "In r²SCAN the crystal has no gap, or one of under 0.1 eV. Heat that electrons carry, which is most of a good metal's, is left out, and so is their scattering of phonons. In our test, InAs, InSb and black phosphorus, whose calculated gaps are under 0.1 eV, came within 13% of their measured conductivities. Cu, TiC and θ-TaN came within 15% of the lattice's part in published calculations that have that scattering, but W was 4 times as high. Al was about 2 to 3.5 times as high as published even without it. TiN, HfN, TaC and NbC, which were checked for their high values, were 4 to 9 times as high as published lattice parts.", "The strongest bonds set the cubic forces' share, which says little of a loosely held atom.", "The carriers' medians are weighted by the heat that each mode carries, and that of the free path needn't be the product of the other two. These medians follow whichever modes still carry the heat, so more scattering can raise them.", "Branches are counted from the lowest at each wavevector.", "The phonons' mesh has 175 wavevectors, and a listed mode's share of the heat is that of all its equivalent wavevectors together. The modes nearest Γ also stand for the longer waves that the mesh misses, so their shares, and those of the lowest frequencies, depend on the mesh.", "Tunnelling between branches is in the conductivity, and is left out of the shares of the heat and of the medians.", "The grains' walls are taken to scatter every phonon. The values by axis within one grain have the bulk crystal's tunnelling.", "This cell is nearly made up of copies of a smaller one, whose branches it folds together, so tunnelling's share isn't settled. In our test, on structures that a learned potential relaxed and with its forces, practically pure MgO, Si and AlN in cells of 16 to 64 atoms got 11 to 25% less conductivity than in their own cells, and up to 22% of it counted as tunnelling, against under 1%.", "An element's sites are numbered in the order in which the structure lists them.", "The heat capacity and the diffusivity too are the vibrations' alone.", "The supercells' electrons are smeared by 0.2 eV, which weakens any anomaly that comes from the Fermi surface.", "Wavevectors q are in the reciprocal axes of the conventional cell.", "The remaining notes are on the crystal's structure and ground state.", "r²SCAN can give a metal moments that are too large, or that the real one lacks, and can choose the wrong order.", "r²SCAN's large moments on Mn made several metals' volumes over 5% too large in our tests."], "structure": {"cell": {"a": 7.974, "c": 7.47}, "sites": [["Mn", "1a", 0, 0, 0], ["Mn", "2e", 0, 0.5, 0.5], ["Mn", "4j", 0.2572, 0.2572, 0], ["Mn", "4k", 0.2473, 0.2473, 0.5], ["Pd", "1b", 0, 0, 0.5], ["Pd", "1c", 0.5, 0.5, 0], ["Pd", "1d", 0.5, 0.5, 0.5], ["Pd", "2f", 0, 0.5, 0], ["Pd", "8s", 0.249, 0, 0.247], ["Pd", "8t", 0.2469, 0.5, 0.258]], "relaxed_in": "r²SCAN", "starting_structure": "a calculated one from the Materials Project"}, "values": {"conductivity_W_per_m_K": 4.1, "conductivity_by_axis_W_per_m_K": {"a": 3.8, "b": 3.8, "c": 4.7}, "isotopically_pure_conductivity_W_per_m_K": 4.2, "conductivity_in_100_nm_grains_W_per_m_K": 3.3, "conductivity_by_axis_within_one_100_nm_grain_W_per_m_K": {"a": 3.1, "b": 3.1, "c": 3.6}, "frequency_below_which_heat_is_carried_in_100_nm_grains_cm-1": {"50%": 70, "90%": 148}, "percent_of_heat_by_the_lowest_three_branches_in_100_nm_grains": 47, "lattice_thermal_diffusivity_mm2_per_s": 1.5, "isochoric_heat_capacity_MJ_per_m3_K": 2.66, "heat_carriers": {"median_free_path_nm": 16, "median_speed_km_per_s": 2.6, "median_lifetime_ps": 5.5, "percent_of_heat_capacity_that_carries_half_the_heat": 1.3}, "frequency_below_which_heat_is_carried_cm-1": {"50%": 56, "90%": 135}, "percent_of_heat_by_frequency_cm-1": {"0 to 20": 4, "20 to 40": 26, "40 to 60": 22, "60 to 80": 14, "80 to 100": 11, "100 to 120": 8, "120 to 140": 5, "140 to 160": 4, "over 160": 5}, "percent_of_heat_by_branch": {"1": 18, "2": 13, "3": 26, "4": 3, "5": 2, "6": 2, "7 to 96": 35}, "modes_that_carry_the_most_heat": [{"branch": 3, "at": "q = (1/5, 0, 0)", "equivalent_wavevectors": 4, "frequency_cm-1": 37, "speed_km_per_s": 4.4, "lifetime_ps": 34, "percent_of_heat": 7.5}, {"branch": 3, "at": "q = (0, 0, 1/7)", "equivalent_wavevectors": 2, "frequency_cm-1": 28, "speed_km_per_s": 4.4, "lifetime_ps": 74, "percent_of_heat": 5.7}, {"branch": 3, "at": "q = (1/5, 0, 1/7)", "equivalent_wavevectors": 8, "frequency_cm-1": 52, "speed_km_per_s": 4.8, "lifetime_ps": 9.8, "percent_of_heat": 4.0}, {"branch": 1, "at": "q = (1/5, 0, 1/7)", "equivalent_wavevectors": 8, "frequency_cm-1": 20, "speed_km_per_s": 2.3, "lifetime_ps": 26, "percent_of_heat": 2.4}, {"branch": 3, "at": "q = (1/5, 1/5, 0)", "equivalent_wavevectors": 4, "frequency_cm-1": 55, "speed_km_per_s": 4.4, "lifetime_ps": 11, "percent_of_heat": 2.1}, {"branch": 2, "at": "q = (1/5, 0, 1/7)", "equivalent_wavevectors": 8, "frequency_cm-1": 30, "speed_km_per_s": 2.8, "lifetime_ps": 14, "percent_of_heat": 2.0}, {"branch": 1, "at": "q = (1/5, 1/5, 1/7)", "equivalent_wavevectors": 8, "frequency_cm-1": 30, "speed_km_per_s": 2.9, "lifetime_ps": 14, "percent_of_heat": 1.9}, {"branch": 3, "at": "q = (1/5, 1/5, 1/7)", "equivalent_wavevectors": 8, "frequency_cm-1": 67, "speed_km_per_s": 4.6, "lifetime_ps": 5.4, "percent_of_heat": 1.9}], "heat_capacity_weighted_anharmonic_linewidth_percent_of_frequency": 1.7, "cubic_forces_at_classical_thermal_displacements_percent_of_harmonic": 19, "four_phonon_percent_of_heat_carrying_phonons_scattering": 7, "tunnelling_percent_of_conductivity": null}, "ground_state": {"method": "r²SCAN", "program": "dft", "energy_above_hull_meV_per_atom": 22, "magnetic_order": "ferrimagnetic"}, "notes_on_the_results": {"notes": ["The conductivity would be 6% higher without four-phonon scattering, and unchanged in the relaxation-time approximation.", "Our own correction for the longest sound waves, which phono3py's mesh samples poorly, gives 11% of the conductivity.", "Tunnelling isn't calculated again for the mean values without four-phonon scattering, with one isotope of each element and in grains, but is held at 0.63 W/(m K).", "By the fitted force constants, the lowest optical mode at Γ is 63 cm⁻¹, with 90% of its kinetic energy on Pd (36% on Pd6 and 27% on Pd5); and the lowest mode of the waves that double the cell, at R, is 52 cm⁻¹, with 83% of its kinetic energy on Pd (30% on Pd5 and 27% on Pd6) and 17% on Mn.", "A separate calculation of its harmonic spectrum, by frozen waves, found no imaginary mode at its own wavevectors."]}, "run_times": {"this_property": ["Drawing of randomly displaced supercells: 2 s on 4 vCPUs (AMD EPYC).", "r²SCAN single point, 50 runs (spin-polarised): from 2.8 min (96 atoms, 18 k-points) to 12 min (160 atoms, 18 k-points) on 16 vCPUs (AMD EPYC), summing to 5.8 h.", "phono3py and FourPhonon, phonon Boltzmann transport with three-phonon scattering and randomly sampled four-phonon processes, after a fit of force constants to given forces (32 atoms, 175 three-phonon q-points): 3.4 min on 16 vCPUs (AMD EPYC).", "Together these used 93 vCPU-hours."]}}